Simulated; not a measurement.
{"formula": "PdGeSeS2", "space_group": "C2/m", "property": "point defect", "of": {"defect": "Sb on Ge's site"}, "method": {"name": "HSE06 supercell at one k-point, with the atoms held where r²SCAN+rVV10 left them after a search in PBEsol, and corrected for its size", "program": "VASP 6.6.1, with our DFT code for the band gap and the permittivities, and pydefect 0.10.1 for the correction"}, "notes": ["Charges from +1 to −1 were calculated, in a supercell of 50 atoms whose images lie 10.1 Å apart. There, at one mean-value k-point, away from Γ, VASP relaxed eleven defect structures with PBEsol, and then, with r²SCAN+rVV10, the best at each charge that the defect held. A relaxation stops, often at its first step in the second functional, once it is predicted to gain under 4 meV more in the first or 8 meV in the second, and that gain is counted. One that runs out of steps may have up to 50 meV left. The size correction (after Kumagai and Oba) uses a static permittivity of 6.4 to 11.7 by axis.", "Only the nearest neighbours are listed, so longer bonds may be left out.", "The remaining notes are on the crystal's structure and ground state.", "The gap in r²SCAN+rVV10 is typically 20 to 30% too narrow, by our tests."], "values": {"host_band_gap_eV": 2.04, "stable_charges": [1, 0, -1], "transition_levels": [{"charges": "+1/0", "above_valence_band_eV": 1.31, "below_conduction_band_eV": 0.73}, {"charges": "0/-1", "above_valence_band_eV": 1.67, "below_conduction_band_eV": 0.37}]}, "structure": {"cell": {"a": 14.324, "b": 3.502, "c": 9.364, "beta": 107.33}, "sites": [["Pd", "4i", 0.1174, 0, 0.4823], ["Ge", "4i", 0.4152, 0, 0.1904], ["Se", "4i", 0.4118, 0, 0.7071], ["S", "4i", 0.1294, 0, 0.9646], ["S", "4i", 0.3251, 0, 0.3476]], "relaxed_in": "r²SCAN+rVV10", "starting_structure": "a calculated one from the Open Quantum Materials Database"}, "ground_state": {"method": "r²SCAN+rVV10", "program": "our DFT code", "energy_above_hull_meV_per_atom": 2, "magnetic_order": "none"}, "notes_on_the_results": {"notes": ["VASP then ran HSE06 on three of the defect's structures and on the perfect cell, with the atoms held. Those are the states that were stable in r²SCAN or might become so, and the hybrid hasn't tested any other charge. The valence-band top is the perfect cell's highest level, moved by r²SCAN's step from its k-point to the true top, and the gap of 2.0 eV is HSE06's by our DFT code.", "As the Fermi level rises through the gap, the defect's charge goes from +1 to 0, then −1. (+1/0) lies 1.31 eV above the valence-band top and 0.73 eV below the conduction-band bottom. (0/−1) lies 1.67 eV above the valence-band top and 0.37 eV below the conduction-band bottom.", "Counting from the valence-band top, the study from r²SCAN+rVV10's energies, in the same gap, has (+1/0) at 1.13 eV; (0/−1) at 1.56 eV.", "At a charge of +1, it has 3 S at 2.39 Å and 1 Se at 2.55 Å, where Ge had 3 S at 2.24 Å and 1 Se at 2.38 Å. At a charge of 0, with one unpaired electron and 59% of the atoms' spin on one Se and one S, it has 3 S at 2.46 to 2.51 Å and 1 Se at 2.74 Å, where Ge had 3 S at 2.24 Å and 1 Se at 2.38 Å. At a charge of −1, it has 3 S at 2.52 to 2.58 Å and 1 Se at 2.88 Å, where Ge had 3 S at 2.24 Å and 1 Se at 2.38 Å, and lies 0.3 Å off the site, and one Se atom has moved 0.7 Å away from the defect's site."], "on_the_method": {"known_error": "Twenty donors' levels were 0.13 eV from measured ones on average, but the eight deeper than 0.1 eV were 0.3 off and the worst 1.2."}}, "run_times": {"this_property": ["Our DFT code, r²SCAN single point, 2 runs (10 atoms): 11 s (60 k-points) and 23 s (225 k-points) on 4 vCPUs (AMD EPYC).", "Our DFT code, r²SCAN single point with band energies (10 atoms, 60 k-points, bands at 104 k-points): 9 s on 16 vCPUs (AMD EPYC).", "Our DFT code, r²SCAN single point with band energies, 2 runs (10 atoms, 60 k-points): 13 s (bands at 26 k-points) and 16 s (bands at 32 k-points) on 4 vCPUs (AMD EPYC).", "Our DFT code, HSE06 single point with band energies (10 atoms, 60 k-points, bands at 5 k-points): 2.2 min on 16 vCPUs (Intel Xeon).", "Our DFT code, r²SCAN single point with band energies (10 atoms, 96 k-points, bands at 4 k-points): 10 s on 4 vCPUs (Intel Xeon).", "Our DFT code, r²SCAN DFPT Γ-point phonons, permittivity and Born charges with their ground state (10 atoms, 60 k-points, further k-points of its own for the field's response): 56 s on 16 vCPUs (Intel Xeon).", "pydefect, finite-size charge corrections, 12 runs: 2 s each on 4 vCPUs, summing to 24 s.", "Its runs, timed or not, include those on the perfect crystal, and the semilocal search for the defect's structures."]}}